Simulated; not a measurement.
{"formula": "Ca12Al14O33", "space_group": "I-4", "property": "spin–orbit splittings at the band edges", "method": {"name": "r²SCAN with spin–orbit coupling", "program": "dft", "known_error": "In our tests on 11 semiconductors with no atom heavier than tellurium, r²SCAN's split-off energies were typically 5% under the measured ones (in Carrier and Wei, arXiv:cond-mat/0403409), while its gaps are usually too narrow, and its spin splittings have had only one test against measurement (Sakano et al., arXiv:1205.3005)."}, "notes": ["The bands, and so the gap, were made self-consistent with spin–orbit coupling, with no atom moved.", "The remaining notes are on the crystal's structure and ground state.", "The gap in r²SCAN is typically 20 to 30% too narrow, by our tests."], "values": {"r²SCAN_gap_without_the_coupling_eV": 2.26, "r²SCAN_gap_with_the_coupling_eV": 2.25, "valence_top_at": "Γ", "conduction_bottom_at": "Γ", "valence_spin_splitting_meV": 0, "valence_spin_splitting_coefficient_α_eV_Å": "under 0.05", "conduction_spin_splitting_meV": 0, "conduction_spin_splitting_coefficient_α_eV_Å": "under 0.05"}, "measured": ["Measured on Ca12Al14O33 (C12A7, I-43d): band gap 7.0 eV.", "Measured on Ca12Al14O33 (I-43d): band gap 7.0 eV (stoichiometric insulating C12A7, approximate).", "Measured on Ca12Al14O33 (I-43d): optical gap 5.0 eV (approximate value, undoped insulating)."], "structure": {"cell": {"a": 12.002, "c": 11.903}, "sites": [["Ca", "4e", 0, 0, 0.3213], ["Ca", "4f", 0, 0.5, 0.5144], ["Ca", "8g", 0.1113, 0.2468, 0.1227], ["Ca", "8g", 0.1352, 0.7543, 0.6232], ["Al", "2a", 0, 0, 0], ["Al", "2c", 0, 0.5, 0.25], ["Al", "8g", 0.0165, 0.7692, 0.8567], ["Al", "8g", 0.0181, 0.7304, 0.3925], ["Al", "8g", 0.1259, 0.2504, 0.6256], ["O", "2b", 0, 0, 0.5], ["O", "8g", 0.0353, 0.192, 0.7232], ["O", "8g", 0.0373, 0.308, 0.5249], ["O", "8g", 0.058, 0.5972, 0.3411], ["O", "8g", 0.0594, 0.8932, 0.9207], ["O", "8g", 0.0675, 0.3181, 0.9364], ["O", "8g", 0.0691, 0.1938, 0.3068], ["O", "8g", 0.1473, 0.7114, 0.816], ["O", "8g", 0.1534, 0.7797, 0.4273]], "relaxed_in": "r²SCAN", "starting_structure": "a calculated one from the Alexandria database"}, "ground_state": {"method": "r²SCAN", "program": "dft", "energy_above_hull_meV_per_atom": 17, "magnetic_order": "none"}, "notes_on_the_results": {"notes": ["Without the coupling, neither edge is a threefold level that lies clear of the other bands, so no split-off energy is given.", "Spins at the valence edge: the band's two branches lie within 1 meV of each other. Near Γ they have no splitting that is linear in k, or one with a coefficient under 0.05 eV Å.", "Spins at the conduction edge: the band's two branches lie within 1 meV of each other. Near Γ they have no splitting that is linear in k, or one with a coefficient under 0.05 eV Å."]}, "run_times": {"this_property": ["r²SCAN+SOC single point with band energies (59 atoms, 16 k-points, with a search for the band edges over many further k-points): 3.7 min on 16 vCPUs (AMD EPYC)."]}}